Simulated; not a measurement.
{"formula": "Ga4SnO7", "space_group": "Pmn2_1", "property": "infrared spectrum", "method": {"name": "r²SCAN, from the harmonic vibrations at Γ and the Born charges", "program": "dft", "known_error": "In our tests of r²SCAN on 200 measured infrared and Raman lines of 41 crystals, half of the frequencies were within 1.6% and nine in ten within 7%, soft ones worst, but no intensity was compared with a measurement."}, "notes": ["By symmetry, the optical modes are 17A2, seen in Raman spectra alone; and 18A1 + 16B1 + 18B2, seen in both Raman and infrared spectra.", "Only a few kinds of bond are examined in naming a mode's motion, so it may also stretch others.", "The lines are at their harmonic, transverse frequencies. Stability away from Γ wasn't calculated. Intensities are areas, averaged over directions and for a mole of the formula as it's written. A relative one has the largest as 100, and is null where symmetry forbids the line. Brackets give the direction of the field that is absorbed. Only the main shares of the kinetic energy are given.", "The values leave out spin–orbit coupling.", "The remaining notes are on the crystal's structure and ground state.", "The gap in r²SCAN is typically 20 to 30% too narrow, by our tests."], "caution": "Some of these results are doubtful; see the notes after them.", "values": {"infrared_active_lines": 52, "strongest_line_cm-1": 522, "its_intensity_km_per_mol": 879, "total_intensity_km_per_mol": 7071, "highest_polar_longitudinal_frequency_cm-1": 839, "lines": [{"frequency_cm-1": 36, "symmetry": "A2", "relative_intensity": null, "raman_active": true, "kinetic_energy": "Ga 59%, O 21%, Sn 20%"}, {"frequency_cm-1": 64, "symmetry": "B1 (∥ a)", "relative_intensity": 0, "raman_active": true, "kinetic_energy": "Ga 72%, O 28%"}, {"frequency_cm-1": 72, "symmetry": "A1 (∥ c)", "relative_intensity": 0, "raman_active": true, "kinetic_energy": "Sn 65%, Ga 26%"}, {"frequency_cm-1": 79, "symmetry": "B2 (∥ b)", "relative_intensity": 0, "raman_active": true, "kinetic_energy": "Sn 55%, Ga 30%, O 15%"}, {"frequency_cm-1": 97, "symmetry": "A2", "relative_intensity": null, "raman_active": true, "kinetic_energy": "Ga 45%, O 42%"}, {"frequency_cm-1": 105, "symmetry": "B1 (∥ a)", "relative_intensity": 5, "raman_active": true, "kinetic_energy": "Sn 45%, Ga 37%, O 18%"}, {"frequency_cm-1": 108, "symmetry": "A1 (∥ c)", "relative_intensity": 0, "raman_active": true, "kinetic_energy": "O 72%, Ga 27%"}, {"frequency_cm-1": 110, "symmetry": "B2 (∥ b)", "relative_intensity": 6, "raman_active": true, "kinetic_energy": "Ga 43%, Sn 37%, O 20%"}, {"frequency_cm-1": 117, "symmetry": "B2 (∥ b)", "relative_intensity": 0, "raman_active": true, "kinetic_energy": "Ga 45%, Sn 34%, O 21%"}, {"frequency_cm-1": 118, "symmetry": "A2", "relative_intensity": null, "raman_active": true, "kinetic_energy": "Ga 69%, O 29%"}, {"frequency_cm-1": 130, "symmetry": "A1 (∥ c)", "relative_intensity": 0, "raman_active": true, "kinetic_energy": "Sn 62%, Ga 29%"}, {"frequency_cm-1": 130, "symmetry": "A2", "relative_intensity": null, "raman_active": true, "kinetic_energy": "O 38%, Sn 33%, Ga 29%"}, {"frequency_cm-1": 136, "symmetry": "B1 (∥ a)", "relative_intensity": 3, "raman_active": true, "kinetic_energy": "Ga 65%, Sn 19%, O 17%"}, {"frequency_cm-1": 141, "symmetry": "B2 (∥ b)", "relative_intensity": 11, "raman_active": true, "kinetic_energy": "O 84%"}, {"frequency_cm-1": 147, "symmetry": "A1 (∥ c)", "relative_intensity": 0, "raman_active": true, "kinetic_energy": "Ga 40%, O 35%, Sn 24%"}, {"frequency_cm-1": 153, "symmetry": "B1 (∥ a)", "relative_intensity": 4, "raman_active": true, "kinetic_energy": "O 85%"}, {"frequency_cm-1": 153, "symmetry": "A2", "relative_intensity": null, "raman_active": true, "kinetic_energy": "Ga 53%, O 29%, Sn 18%"}, {"frequency_cm-1": 165, "symmetry": "A1 (∥ c)", "relative_intensity": 0, "raman_active": true, "kinetic_energy": "Ga 55%, O 40%"}, {"frequency_cm-1": 167, "symmetry": "B2 (∥ b)", "relative_intensity": 3, "raman_active": true, "kinetic_energy": "Ga 48%, O 29%, Sn 22%"}, {"frequency_cm-1": 173, "symmetry": "A2", "relative_intensity": null, "raman_active": true, "kinetic_energy": "Ga 55%, O 36%"}, {"frequency_cm-1": 195, "symmetry": "A1 (∥ c)", "relative_intensity": 2, "raman_active": true, "kinetic_energy": "Ga 66%, O 30%"}, {"frequency_cm-1": 201, "symmetry": "B1 (∥ a)", "relative_intensity": 2, "raman_active": true, "kinetic_energy": "Ga 57%, O 42%"}, {"frequency_cm-1": 209, "symmetry": "A2", "relative_intensity": null, "raman_active": true, "kinetic_energy": "Ga 82%, O 17%"}, {"frequency_cm-1": 214, "symmetry": "B2 (∥ b)", "relative_intensity": 18, "raman_active": true, "kinetic_energy": "O 71%, Ga 28%"}, {"frequency_cm-1": 219, "symmetry": "A1 (∥ c)", "relative_intensity": 0, "raman_active": true, "kinetic_energy": "O 61%, Ga 38%"}, {"frequency_cm-1": 241, "symmetry": "A1 (∥ c)", "relative_intensity": 2, "raman_active": true, "kinetic_energy": "O 51%, Ga 48%"}, {"frequency_cm-1": 243, "symmetry": "B1 (∥ a)", "relative_intensity": 0, "raman_active": true, "kinetic_energy": "O 61%, Ga 36%"}, {"frequency_cm-1": 245, "symmetry": "A2", "relative_intensity": null, "raman_active": true, "kinetic_energy": "O 77%, Ga 22%"}, {"frequency_cm-1": 253, "symmetry": "B1 (∥ a)", "relative_intensity": 10, "raman_active": true, "kinetic_energy": "Ga 64%, O 35%"}, {"frequency_cm-1": 256, "symmetry": "B2 (∥ b)", "relative_intensity": 8, "raman_active": true, "kinetic_energy": "O 53%, Ga 39%"}, {"frequency_cm-1": 264, "symmetry": "B2 (∥ b)", "relative_intensity": 9, "raman_active": true, "kinetic_energy": "O 53%, Ga 45%"}, {"frequency_cm-1": 273, "symmetry": "A1 (∥ c)", "relative_intensity": 39, "raman_active": true, "kinetic_energy": "O 84%"}, {"frequency_cm-1": 281, "symmetry": "A2", "relative_intensity": null, "raman_active": true, "kinetic_energy": "O 73%, Ga 27%"}, {"frequency_cm-1": 285, "symmetry": "B2 (∥ b)", "relative_intensity": 1, "raman_active": true, "kinetic_energy": "Ga 67%, O 26%"}, {"frequency_cm-1": 286, "symmetry": "B1 (∥ a)", "relative_intensity": 7, "raman_active": true, "kinetic_energy": "Ga 64%, O 31%"}, {"frequency_cm-1": 297, "symmetry": "B2 (∥ b)", "relative_intensity": 4, "raman_active": true, "kinetic_energy": "Ga 56%, O 42%"}, {"frequency_cm-1": 304, "symmetry": "A2", "relative_intensity": null, "raman_active": true, "kinetic_energy": "Ga 75%, O 22%"}, {"frequency_cm-1": 307, "symmetry": "A1 (∥ c)", "relative_intensity": 0, "raman_active": true, "kinetic_energy": "Ga 49%, O 45%"}, {"frequency_cm-1": 314, "symmetry": "A1 (∥ c)", "relative_intensity": 0, "raman_active": true, "kinetic_energy": "Ga 66%, O 29%"}, {"frequency_cm-1": 342, "symmetry": "B1 (∥ a)", "relative_intensity": 13, "raman_active": true, "kinetic_energy": "Ga 56%, O 44%"}, {"frequency_cm-1": 355, "symmetry": "B2 (∥ b)", "relative_intensity": 6, "raman_active": true, "kinetic_energy": "Ga 50%, O 50%"}, {"frequency_cm-1": 508, "symmetry": "B1 (∥ a)", "relative_intensity": 45, "raman_active": true, "kinetic_energy": "O 72%, Ga 28%", "motion": "stretches Ga–O"}, {"frequency_cm-1": 512, "symmetry": "B2 (∥ b)", "relative_intensity": 14, "raman_active": true, "kinetic_energy": "O 81%, Ga 19%", "motion": "stretches Ga–O"}, {"frequency_cm-1": 514, "symmetry": "A2", "relative_intensity": null, "raman_active": true, "kinetic_energy": "O 69%, Ga 31%", "motion": "stretches Ga–O"}, {"frequency_cm-1": 516, "symmetry": "A1 (∥ c)", "relative_intensity": 32, "raman_active": true, "kinetic_energy": "O 73%, Ga 27%", "motion": "stretches Ga–O"}, {"frequency_cm-1": 522, "symmetry": "B1 (∥ a)", "relative_intensity": 100, "raman_active": true, "kinetic_energy": "O 90%", "motion": "stretches Ga–O"}, {"frequency_cm-1": 538, "symmetry": "A1 (∥ c)", "relative_intensity": 16, "raman_active": true, "kinetic_energy": "O 81%, Ga 19%", "motion": "stretches Ga–O"}, {"frequency_cm-1": 541, "symmetry": "B2 (∥ b)", "relative_intensity": 90, "raman_active": true, "kinetic_energy": "O 81%, Ga 19%", "motion": "stretches Ga–O"}, {"frequency_cm-1": 567, "symmetry": "A2", "relative_intensity": null, "raman_active": true, "kinetic_energy": "O 90%", "motion": "stretches Ga–O"}, {"frequency_cm-1": 585, "symmetry": "A1 (∥ c)", "relative_intensity": 81, "raman_active": true, "kinetic_energy": "O 90%", "motion": "stretches Ga–O"}, {"frequency_cm-1": 590, "symmetry": "B1 (∥ a)", "relative_intensity": 2, "raman_active": true, "kinetic_energy": "O 88%", "motion": "stretches Ga–O"}, {"frequency_cm-1": 593, "symmetry": "B2 (∥ b)", "relative_intensity": 21, "raman_active": true, "kinetic_energy": "O 91%", "motion": "stretches Ga–O"}, {"frequency_cm-1": 601, "symmetry": "A2", "relative_intensity": null, "raman_active": true, "kinetic_energy": "O 90%", "motion": "stretches Ga–O"}, {"frequency_cm-1": 604, "symmetry": "B2 (∥ b)", "relative_intensity": 72, "raman_active": true, "kinetic_energy": "O 89%", "motion": "stretches Ga–O"}, {"frequency_cm-1": 609, "symmetry": "A1 (∥ c)", "relative_intensity": 3, "raman_active": true, "kinetic_energy": "O 91%", "motion": "stretches Ga–O"}, {"frequency_cm-1": 617, "symmetry": "A2", "relative_intensity": null, "raman_active": true, "kinetic_energy": "O 89%", "motion": "stretches Ga–O"}, {"frequency_cm-1": 619, "symmetry": "A1 (∥ c)", "relative_intensity": 46, "raman_active": true, "kinetic_energy": "O 90%", "motion": "stretches Ga–O"}, {"frequency_cm-1": 634, "symmetry": "B1 (∥ a)", "relative_intensity": 53, "raman_active": true, "kinetic_energy": "O 91%", "motion": "stretches Ga–O"}, {"frequency_cm-1": 663, "symmetry": "A2", "relative_intensity": null, "raman_active": true, "kinetic_energy": "O 94%", "motion": "stretches Ga–O"}, {"frequency_cm-1": 670, "symmetry": "A1 (∥ c)", "relative_intensity": 0, "raman_active": true, "kinetic_energy": "O 94%", "motion": "stretches Ga–O"}, {"frequency_cm-1": 674, "symmetry": "B2 (∥ b)", "relative_intensity": 0, "raman_active": true, "kinetic_energy": "O 92%", "motion": "stretches Ga–O"}, {"frequency_cm-1": 679, "symmetry": "B1 (∥ a)", "relative_intensity": 4, "raman_active": true, "kinetic_energy": "O 94%", "motion": "stretches Ga–O"}, {"frequency_cm-1": 696, "symmetry": "B2 (∥ b)", "relative_intensity": 0, "raman_active": true, "kinetic_energy": "O 92%", "motion": "stretches Ga–O"}, {"frequency_cm-1": 706, "symmetry": "B1 (∥ a)", "relative_intensity": 4, "raman_active": true, "kinetic_energy": "O 92%", "motion": "stretches Ga–O"}, {"frequency_cm-1": 714, "symmetry": "A2", "relative_intensity": null, "raman_active": true, "kinetic_energy": "O 91%", "motion": "stretches Ga–O"}, {"frequency_cm-1": 809, "symmetry": "A2", "relative_intensity": null, "raman_active": true, "kinetic_energy": "O 92%", "motion": "stretches Ga–O"}, {"frequency_cm-1": 812, "symmetry": "A1 (∥ c)", "relative_intensity": 35, "raman_active": true, "kinetic_energy": "O 92%", "motion": "stretches Ga–O"}, {"frequency_cm-1": 814, "symmetry": "B1 (∥ a)", "relative_intensity": 24, "raman_active": true, "kinetic_energy": "O 92%", "motion": "stretches Ga–O"}, {"frequency_cm-1": 834, "symmetry": "B2 (∥ b)", "relative_intensity": 3, "raman_active": true, "kinetic_energy": "O 89%", "motion": "stretches Ga–O"}]}, "structure": {"cell": {"a": 12.953, "b": 5.329, "c": 5.065}, "sites": [["Ga", "4b", 0.1195, 0.1704, 0], ["Ga", "4b", 0.2441, 0.681, 0.0185], ["Sn", "2a", 0, 0.6689, 0.3467], ["O", "2a", 0, 0.329, 0.1061], ["O", "4b", 0.1188, 0.8344, 0.0965], ["O", "4b", 0.1425, 0.1784, 0.651], ["O", "4b", 0.2253, 0.3591, 0.1608]], "relaxed_in": "r²SCAN", "starting_structure": "a calculated one from the Alexandria database"}, "ground_state": {"method": "r²SCAN", "program": "dft", "energy_above_hull_meV_per_atom": 95, "magnetic_order": "none"}, "notes_on_the_results": {"notes": ["The second strongest line, at 541 cm⁻¹, is 90% as strong as the strongest, so a small error could make them change places.", "The Born charges, as means over directions and each element's atoms, are 2.82 for Ga, 2.60 for Sn and −1.99 for O. A line's dipole needn't follow from the mean Born charges, since their principal values run from −2.95 to −1.05 for O."]}, "run_times": {"this_property": ["r²SCAN DFPT Γ-point phonons, permittivity and Born charges with their ground state (24 atoms, 36 k-points, further k-points of its own for the field's response): 2.2 min on 16 vCPUs (AMD EPYC)."]}}